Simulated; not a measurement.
{"formula": "NaAcTc2O8", "space_group": "I-4", "property": "band gap", "method": {"name": "HSE06, without phonons or spin–orbit coupling", "program": "dft", "known_error": "In our one test on a magnet of a 4d or 5d metal HSE06's gap was about 2 eV wider than the measured one, and in 44 magnetic insulators of 3d metals it missed by 0.7 eV on average."}, "notes": ["The least direct gap is taken within one spin.", "HSE06 with spin–orbit coupling isn't set up here for magnets.", "Spin–orbit coupling, which is left out, may change this gap.", "An atomic sphere holds only a third to three quarters of a 4d or 5d ion's spin.", "Coordinates of k are in the reciprocal axes of the conventional cell.", "The remaining notes are on the crystal's structure and ground state.", "r²SCAN can choose the wrong magnetic order, or give one to a crystal that really has none."], "caution": "Some of these results are doubtful; see the notes after them.", "values": {"band_gap_eV": 1.51, "gap_type": "between opposite spins", "valence_top_at": "zone-boundary point k = (0.5, 0.5, 0.5)", "conduction_bottom_at": "Γ", "least_direct_gap_eV": 1.78, "least_direct_gap_at": "zone-boundary point k = (0, 0, 1)", "band_gap_with_spin_orbit_eV": null, "sizes_of_the_largest_moments_within_atomic_spheres_μB": {"Tc": 0.43}}, "structure": {"cell": {"a": 5.424, "c": 11.856}, "sites": [["Na", "2a", 0, 0, 0], ["Ac", "2c", 0, 0.5, 0.25], ["Tc", "2b", 0, 0, 0.5], ["Tc", "2d", 0, 0.5, 0.75], ["O", "8g", 0.1413, 0.2385, 0.4214], ["O", "8g", 0.1358, 0.7455, 0.8262]], "relaxed_in": "r²SCAN", "starting_structure": "a calculated one from the Alexandria database"}, "ground_state": {"method": "r²SCAN", "program": "dft", "energy_above_hull_meV_per_atom": 41, "band_gap_eV": 0.15, "band_gap_with_spin_orbit_eV": 0.15, "magnetic_order": "ferrimagnetic"}, "notes_on_the_results": {"notes": ["The valence top is in the spin of the positive moments, and the conduction bottom in the other.", "HSE06 can hold up moments and open a false gap in a compound of a 4d or 5d metal that is really a metal, as many ruthenates and molybdates are.", "The remaining notes are on the crystal's structure and ground state.", "Its opposed Tc moments are equal, as in an antiferromagnet, and it counts as ferrimagnetic only because no symmetry relates their sites."]}, "run_times": {"this_property": ["HSE06 single point with band energies, 2 runs (12 atoms, 4×4×4 k-mesh, spin-polarised): 62 s (bands at 2 k-points) and 93 s (bands at 3 k-points) on 16 vCPUs (Intel Xeon)."]}}